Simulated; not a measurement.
{"material": "Ni₅Al₃ with Co on 7 of 15 Ni sites", "family": "alloyed compounds of solder joints and wire bonds", "design": {"compound": "Ni5Al3", "pad_additive": "Co", "pad_percent": 50, "solder_additive": "none", "solder_percent": 50}, "method": "r²SCAN with PAW at 550 eV and 0.25 eV of Methfessel–Paxton smearing, on a k-mesh that stands for a block about 54 Å wide (80 Å for cells of up to eight atoms). The cell and atoms are relaxed within their starting symmetry, from a measured structure or a listed one that a learned potential may have relaxed. Additives sit where the learned potential PET-MAD, by relaxing candidates, finds them lowest. The elements and rivals were relaxed beforehand in the same way. Where a crystal has no moments and its bands overlap by under 0.4 eV, its gap is given too, in r²SCAN and HSE06, without spin–orbit coupling.", "check_against_measurements": {"summary": "For plain compounds the change of volume passed its check against diffraction, where differences between two missed by 1.6 percentage points (root mean square, 106 crystals), or 2.1 for those of Fe and Co (19). So did an additive's effect on it in alloys without Fe or Co, missing by 0.8 in 10 series. The heat was compared with calorimetry on 52 crystals, and on 11 additions, whose effects it missed by 3.7 kJ for each mole of atoms, against a bar of 2.5, and the energy above rivals is unchecked.", "properties": {"change of volume": {"bar": "missed, with an error in an additive's effect of 1.01 percentage points in alloys with Fe or Co, the only ones that missed, against a bar of 1 and 1.7 for predicting no change", "least_change_taken_as_resolved": "2.2 percentage points"}, "heat of reaction": {"bar": "missed, with an error in a change of 11 kJ for each mole of atoms, against a bar of 8 and 27 for predicting no change", "least_change_taken_as_resolved": "11.1 kJ/mol of atoms"}}}, "no_result": "The electrons did not reach self-consistency.", "run_times": ["search of arrangements with the learned potential PET-MAD (24 atoms): 88 s on 16 vCPUs (AMD EPYC).", "a step, with no result: 1,165 s on 16 vCPUs (AMD EPYC)."]}